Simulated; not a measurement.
{"formula": "Ca2MgS3", "space_group": "Immm", "property": "band gap under pressure", "method": {"name": "r²SCAN, from cells of slightly less and more volume with the shape and atoms relaxed, at 0 K", "program": "dft", "known_error": "In our tests of r²SCAN on nine mostly stiff crystals without moments, the gap's dE/d ln V was on average 1.0 eV from the measured one and its dE/dP 7 meV per GPa, though a soft crystal's error per GPa can be many times that."}, "notes": ["The remaining notes are on the crystal's structure and ground state.", "The gap in r²SCAN is typically 20 to 30% too narrow, by our tests."], "caution": "The crystal's structure or ground state is in some doubt; see the notes after the results.", "values": {"gap_slope_with_pressure_meV_per_GPa": -35.0, "gap_slope_with_log_volume_eV": 2.3, "least_direct_gap_slope_with_log_volume_eV": 1.17, "hydrostatic_bulk_modulus_GPa": 65.7}, "structure": {"cell": {"a": 3.899, "b": 5.594, "c": 11.725}, "sites": [["Ca", "4i", 0, 0, 0.3325], ["Mg", "2a", 0, 0, 0], ["S", "2d", 0.5, 0, 0.5], ["S", "4j", 0.5, 0, 0.1548]], "relaxed_in": "r²SCAN", "starting_structure": "a calculated one from the Alexandria database"}, "ground_state": {"method": "r²SCAN", "program": "dft", "energy_above_hull_meV_per_atom": 40, "band_gap_eV": 3.06, "magnetic_order": "none"}, "notes_on_the_results": {"notes": ["With 2% less and more volume (steps of 0.02 in ln V), and the shape and atoms relaxed, the pressure changes by +1.37 and −1.26 GPa, which is a bulk modulus of 65.7 GPa. Each 1% of volume changes a by 0.32%, b by 0.36% and c by 0.32%.", "The r²SCAN gap changes by −48 meV when squeezed and by +45 meV when stretched, so dE/d ln V is 2.30 eV and dE/dP is −35.0 meV per GPa.", "The least direct gap changes by −25 meV when squeezed and by +22 meV when stretched, so its dE/d ln V is 1.17 eV and its dE/dP is −17.8 meV per GPa.", "The remaining notes are on the crystal's structure and ground state.", "Another structure of this formula, one from OQMD in space group P-3m1, lies 13 meV per atom below the crystal."]}, "run_times": {"this_property": ["r²SCAN relaxation in a fixed cell, 6 runs (6 atoms, 320 k-points): from 13 s (2 steps) to 33 s (3 steps) on 4 vCPUs (Intel Xeon), summing to 1.9 min.", "r²SCAN single point with band energies, 3 runs (6 atoms, 64 k-points): from 11 s (bands at 46 k-points) to 12 s (bands at 59 k-points) on 4 vCPUs (Intel Xeon), summing to 34 s.", "Together these used 9.9 vCPU-minutes."]}}